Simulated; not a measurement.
{"formula": "SiAs4Te7", "space_group": "P-3m1", "property": "Bader charges", "method": {"name": "r²SCAN+rVV10, with Bader's analysis of the density", "program": "our DFT code", "known_error": "In our tests on over 100 crystals, our DFT code's and VASP's mean charges of an element differed by 0.01 e in the median, and by about 0.3 e at most, in perchlorates, where our DFT code's match a calculation with all the electrons."}, "notes": ["Sites are numbered by element in the order of the structure's list, and are given only where an element's atoms differ by 0.05 e or more.", "A Bader charge is not an oxidation state: in a salt it's usually smaller, and in an alloy it also counts how the atoms share the space.", "Our own script averages the atoms' charges, and gives any maximum of the density on a bond between two like atoms of a non-metal or metalloid to those atoms.", "The values leave out spin–orbit coupling.", "The remaining notes are on the crystal's structure and ground state.", "With spin–orbit coupling a gap in r²SCAN+rVV10 is usually too narrow, so it needn't be nearer the real one than the gap without."], "caution": "The crystal's structure or ground state is in some doubt; see the notes after the results.", "structure": {"cell": {"a": 4.054, "c": 23.081}, "sites": [["Si", "1a", 0, 0, 0], ["As", "2d", "1/3", "2/3", 0.1527], ["As", "2d", "1/3", "2/3", 0.4203], ["Te", "1b", 0, 0, 0.5], ["Te", "2c", 0, 0, 0.2212], ["Te", "2d", "1/3", "2/3", 0.6486], ["Te", "2d", "1/3", "2/3", 0.9291]], "relaxed_in": "r²SCAN+rVV10", "starting_structure": "a calculated one from the Alexandria database"}, "values": {"mean_charges_e": {"Si": 0.44, "As": 0.18, "Te": -0.17}, "charges_of_unlike_sites_e": {"Te1": -0.19, "Te2": -0.08, "Te3": -0.1, "Te4": -0.3}, "mean_basin_volumes_Å3": {"Si": 17.6, "As": 20.7, "Te": 32.6}}, "ground_state": {"method": "r²SCAN+rVV10", "program": "our DFT code", "energy_above_hull_meV_per_atom": 73, "magnetic_order": "none"}, "notes_on_the_results": {"notes": ["The remaining notes are on the crystal's structure and ground state.", "In r²SCAN+rVV10, a gap as narrow as this crystal's is often half the real one, or less."]}, "run_times": {"this_property": ["Our DFT code, r²SCAN+rVV10 single point with Bader charges (12 atoms, 144 k-points): 29 s on 4 vCPUs (AMD EPYC)."]}}